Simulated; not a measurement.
{"formula": "CdInAsS", "space_group": "R3m", "property": "point defect", "of": {"defect": "S vacancy"}, "method": {"name": "r²SCAN+rVV10 supercell at one k-point, searched from several starting structures in PBEsol, corrected for its size, and set against HSE06's band edges", "program": "VASP 6.6.1, with our DFT code for the band edges and the permittivity, and pydefect 0.10.1 for the correction", "known_error": "Seven anion vacancies' levels were 0.6 eV from measured ones on average; formation energies were 0.5 eV off for Schottky and Frenkel pairs, nearly all in halides, and a like calculation of neutral oxygen vacancies was 0.8 eV off."}, "notes": ["Charges from +2 to −2 were calculated, in a supercell of 48 atoms whose images lie 11.2 Å apart. There, at one mean-value k-point, away from Γ, VASP relaxed 13 defect structures with PBEsol, and then, with r²SCAN+rVV10, the best at each charge that the defect held. A relaxation stops, often at its first step in the second functional, once it is predicted to gain under 4 meV more in the first or 8 meV in the second, and that gain is counted. One that runs out of steps may have up to 50 meV left. The size correction (after Kumagai and Oba) uses a static permittivity of 11.4 to 12.4 by axis.", "Only the nearest neighbours are listed, so longer bonds may be left out."], "caution": "Some of these results are doubtful; see the notes after them.", "structure": {"cell": {"a": 4.232, "c": 20.628}, "sites": [["Cd", "3a", 0, 0, 0], ["In", "3a", 0, 0, 0.4981], ["As", "3a", 0, 0, 0.8733], ["S", "3a", 0, 0, 0.3753]], "relaxed_in": "r²SCAN+rVV10", "starting_structure": "a calculated one, made by putting other elements into a structure from the Materials Project or the Crystallography Open Database and relaxing it with the learned potential PET-OMat"}, "values": {"host_band_gap_eV": 0.91, "stable_charges": [2, 0], "transition_levels": [{"charges": "+2/0", "above_valence_band_eV": 0.25, "below_conduction_band_eV": 0.66}], "formation_energy_with_fermi_level_at_valence_band_top_eV": {"+2": 0.8, "+1": 1.35, "0": 1.3, "-1": 2.61, "-2": 3.92}, "formation_energy_with_fermi_level_in_mid_gap_eV": 1.3, "growth_for_these_energies": {"favours_the_defect": "most", "chemical_potentials_from_elements_at_0_K_eV": {"S": -1.57}, "in_equilibrium_with": ["the phases into which the crystal would decompose, in its place", "elemental Cd", "solid CdS from the Materials Project"]}, "opposite_growth": {"chemical_potentials_from_elements_at_0_K_eV": {"S": -0.91}, "in_equilibrium_with": ["the phases into which the crystal would decompose, in its place", "elemental As", "solid InAs from the Materials Project", "solid CdS from the Materials Project", "solid CdIn₂S₄ from the Materials Project"], "adds_to_formation_energy_eV": 0.66}, "capture_of_a_carrier": {"charge_before": 1, "captures": "hole", "zero_phonon_line_eV": 0.54, "relaxation_energy_eV": 0.76, "mean_phonon_energy_meV": 10, "huang_rhys_factor": 73.9, "classical_barrier_to_nonradiative_capture_eV": 0.02, "emission_peak_if_radiative_eV": null, "emission_width_at_300_K_eV": null}}, "ground_state": {"method": "r²SCAN+rVV10", "program": "our DFT code", "energy_above_hull_meV_per_atom": 20, "magnetic_order": "none"}, "notes_on_the_results": {"notes": ["Aligned by the mean electrostatic potential, HSE06's valence-band top lies 0.19 eV below r²SCAN+rVV10's, and its conduction-band bottom 0.21 eV above r²SCAN+rVV10's, whose gap is 0.52 eV with the supercell's settings. Unless it is said below, a deep level stays put while those edges move, so its depth changes by that edge's shift.", "The level (+2/0) takes more than one electron at once (negative U), and there the charge +1 lies 0.29 eV higher. No negative state was found to be stable in the gap (though the crossing (0/−1) lies only 0.40 eV inside the conduction band).", "At a charge of +2, its nearest In (at first 2.53 Å away) moves about 0.45 Å outwards, and its 3 nearest Cd (at first 2.59 Å away) move about 0.6 Å outwards. At a charge of 0, its nearest In (at first 2.53 Å away) moves about 0.75 Å inwards, and its 3 nearest Cd (at first 2.59 Å away) move by up to 0.4 Å outwards and 0.5 Å inwards.", "At a charge of −2 it or the atoms near it can rearrange, but the best such structure that was found misses being stable by 0.79 eV where it comes nearest: one In atom nearby moves 1.1 Å towards the site, and then has 3 As at 2.73 to 2.94 Å and 3 Cd at 2.85 to 3.31 Å.", "These energies put the crystal 20 meV per atom above its competing phases of other formulas, which is within the functional's error, so it is taken as level with them, which narrows the chemical potentials' range or fixes them.", "At a charge of +1 the defect can capture a hole from the valence-band top, which frees 0.54 eV. The atoms then move, by 9.9 amu^½ Å in mass-weighted distance, and give 0.76 eV to phonons, which is more than that, so it gives off no light. Of that relaxation, 0.07 eV is the correction for the cell's size, mostly for the ions' polarisation beyond it. The motion and its forces are only those within the cell. By the forces that set off that motion, the phonons' mean energy is 10 meV, and so the Huang–Rhys factor is 74. The two states' parabolas cross 0.02 eV up, which is the classical barrier to capture without light. Any error in HSE06's gap passes into these energies. This capture is at the level (+2/+1), 0.54 eV above the valence-band top and 0.37 eV below the conduction-band bottom. That isn't among the levels above, since the state at a charge of +1 misses being stable by 0.29 eV where it comes nearest. In that state, with one unpaired electron and 40% of the atoms' spin on one In, its nearest In (at first 2.53 Å away) moves about 0.35 Å inwards, and its 3 nearest Cd (at first 2.59 Å away) move about 0.45 Å outwards. Stiff modes rule the phonons' mean energy, so the Huang–Rhys factor is a lower bound. In our tests in GaN, this method's emission peaks were 0.15 to 0.9 eV too low.", "That near the valence-band top, and at so high a charge, (+2/0) may not lie in the gap at all, given the error of the correction for the cell's size.", "The remaining notes are on the crystal's structure and ground state.", "At its size, the gap in r²SCAN+rVV10 is typically 20 to 40% too narrow, by our tests, and can be under half the real one."]}, "run_times": {"this_property": ["Our DFT code, r²SCAN single point, 2 runs (4 atoms): 3 s (108 k-points) and 4 s (392 k-points) on 4 vCPUs.", "Our DFT code, r²SCAN single point with band energies, 4 runs (4 atoms, 242 k-points): from 5 s (bands at 19 k-points) to 9 s (bands at 150 k-points) on 4 vCPUs (Intel Xeon), summing to 28 s.", "Our DFT code, HSE06 single point with band energies (4 atoms, 196 k-points, bands at 1 k-point): 35 s on 16 vCPUs (AMD EPYC).", "Our DFT code, r²SCAN single point with band energies (4 atoms, 196 k-points, bands at 4 k-points): 7 s on 4 vCPUs (AMD EPYC).", "Our DFT code, r²SCAN DFPT Γ-point phonons, permittivity and Born charges with their ground state (4 atoms, 392 k-points, further k-points of its own for the field's response): 40 s on 16 vCPUs (AMD EPYC).", "pydefect, finite-size charge corrections, 16 runs: 2 to 3 s each on 4 vCPUs (AMD EPYC), summing to 38 s.", "Its runs, timed or not, include those on the perfect crystal, and any on an element, but not those behind its hull of competing phases."]}}